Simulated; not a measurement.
{"formula": "Cs2V2O6·H2O", "space_group": "Pbcm", "property": "refractive index and optical absorption", "method": {"name": "r²SCAN by independent particles, moved to HSE06's gap, without excitons, local fields, phonons or spin–orbit coupling", "program": "dft", "known_error": "In our tests on 54 crystals with direct gaps over 1.2 eV, it missed the refractive index measured below the gap by 3% on average, while Abbe numbers were about a quarter too high, and absorption near the edge was often only half the measured."}, "notes": ["The onsets share the error of HSE06's gap. In our tests on 35 oxides of early transition metals to which it gave over 4 eV, HSE06's gap was always wider than the measured one, mostly an edge of absorption, by 1.0 eV on average.", "Coordinates of k are in the reciprocal axes of the conventional cell.", "The remaining notes are on the crystal's structure and ground state.", "In a chromate or an alkali metal's vanadate, the gap in r²SCAN can be too wide, as four were by 15 to 23% in our tests."], "values": {"refractive_index_at_long_wavelengths": 1.74, "electronic_permittivity": 3.03, "refractive_index_at_589_nm": 1.78, "refractive_index_at_589_nm_by_polarisation": {"along a": 1.81, "along b": 1.76, "along c": 1.75}, "birefringence_at_long_wavelengths": 0.061, "birefringence_at_589_nm": 0.062, "abbe_number": 29, "onset_of_direct_absorption_at_1_per_μm_eV": 4.76, "onset_above_band_gap_eV": 0.06, "onset_of_direct_absorption_at_10_per_μm_eV": 5.05, "direct_absorption_at_589_nm_per_μm": 0, "efficiency_of_an_ideal_solar_cell_0.5_μm_thick_by_direct_absorption_percent": 0.0}, "structure": {"cell": {"a": 5.704, "b": 18.225, "c": 9.018}, "sites": [["Cs", "4d", 0.0811, 0.2009, 0.25], ["Cs", "4d", 0.0869, 0.4672, 0.25], ["V", "8e", 0.3941, 0.6619, 0.5627], ["O", "4c", 0.7087, 0.25, 0], ["O", "4d", 0.2916, 0.8493, 0.25], ["O", "4d", 0.3806, 0.0518, 0.25], ["O", "8e", 0.2815, 0.5976, 0.0443], ["O", "8e", 0.3202, 0.1589, 0.5562], ["H", "8e", 0.4781, 0.0656, 0.1654]], "relaxed_in": "r²SCAN", "starting_structure": "a measured one from the Crystallography Open Database"}, "ground_state": {"method": "r²SCAN", "program": "dft", "energy_above_hull_meV_per_atom": 1, "magnetic_order": "none"}, "notes_on_the_results": {"notes": ["Every transition is moved up by 1.24 eV, which makes the least direct gap 4.71 eV, as in HSE06. That is also its band gap, to within 0.02 eV.", "The transition across r²SCAN's least direct gap, at the zone-boundary point k = (0.5, 0, 0), is weak: its Kane energy 2|p|²/m is 0.24 eV, as a mean over polarisations (0.36 along a, 0.37 along b and 0.00 along c). Several states lie at each end, and the Kane energy is summed over those at one end. The first transition at that point whose mean Kane energy is 1 eV or more lies 1.04 eV higher.", "Some polarisation reaches 1 per μm at 4.75 eV, and at 4.83 eV all of them do, a spread of 0.08 eV. By axis, it is first reached at 4.75 eV along a, 4.76 eV along b and 4.83 eV along c.", "Up to 12 eV, the mean ε₂, smoothed by 0.1 eV, has 5 peaks, of which the lowest in energy and the most prominent are 3.6 at 6.1 eV, 2.8 at 6.9 eV, 3.5 at 9.4 eV and 2.9 at 10.0 eV."]}, "run_times": {"this_property": ["HSE06 single point with band energies (52 atoms, 6 k-points, bands at 7 k-points): 41 s on 32 vCPUs (AMD EPYC).", "r²SCAN single point with independent-particle optics (52 atoms, 24 k-points, 12-point k-mesh for the optics, 400 bands, k·p interpolation between the k-points): 71 s on 16 vCPUs (AMD EPYC).", "r²SCAN single point with independent-particle optics (52 atoms, 24 k-points, 1 k-point for the optics, 129 empty bands): 27 s on 16 vCPUs (AMD EPYC).", "Together these used 48 vCPU-minutes."]}}